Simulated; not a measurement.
{"formula": "Co4Ga3Al", "space_group": "P4/mmm", "property": "orbital make-up of the electronic states", "method": {"name": "r²SCAN, with Löwdin's projections of the states", "program": "our DFT code", "known_error": "In our tests on 61 crystals, our DFT code and VASP agreed within 0.05 eV on a centre and 1 point on a share nine times in ten, but another choice of orbitals often changes a share by 10 to 60% of itself, and typically moves a centre by 0.1 eV, or by 0.3 for an early metal's d and 0.7 for a metal's p."}, "notes": ["Our DFT code projects the states on free atoms' orbitals, made orthogonal by Löwdin's method, and our own script averages over energy, so counts and shares are approximate.", "A shell's centre is the mean energy of the middle 80% of its filled states, over all its element's atoms, and its marks are the means around their 10% and 90% points. Its count includes its share of the bonds, so a formally empty shell has one too.", "Energies are from the Fermi level, and states are counted down to −12 eV, or −17 for Ga 4s, Ga 4p and Al 3p. A shell may have gaps between its marks, so its centre is a mean and needn't be a level. Weight in a distant band can pull a mark far out, and the centre too.", "Densities of states are of both spins, and are converged to about 5%, except beside narrow peaks and in dips. Those at the Fermi level are averaged over about 0.1 eV, so beside a steep edge they take in its tail.", "The rest of the states lies in shells that aren't named, such as most elements' outer s, or in no orbital, as between the atoms. Most metals' empty p shells aren't projected on, so their neighbours' counts and shares take in part of that weight.", "The remaining notes are on the crystal's structure and ground state.", "r²SCAN can give a metal moments that are too large, or that the real one lacks, and can choose the wrong order."], "values": {"filled_shells": {"Co 3d": {"electrons_per_atom": 8.0, "centre_eV": -1.82, "lower_mark_eV": -3.9, "upper_mark_eV": -0.7}, "Ga 4s": {"electrons_per_atom": 1.0, "centre_eV": -7.81, "lower_mark_eV": -10.9, "upper_mark_eV": -4.5}, "Ga 4p": {"electrons_per_atom": 2.4, "centre_eV": -4.62, "lower_mark_eV": -9.2, "upper_mark_eV": -1.6}, "Al 3p": {"electrons_per_atom": 2.3, "centre_eV": -4.39, "lower_mark_eV": -8.6, "upper_mark_eV": -1.5}}, "states_at_the_fermi_level_per_eV_per_atom": 0.3, "mean_states_per_eV_per_atom_in_ranges_from_the_fermi_level": {"−1.5 to 0 eV": 1.32, "−0.3 to 0 eV": 0.36, "0 to 0.3 eV": 0.25, "0 to 1.5 eV": 0.44}, "shares_at_the_fermi_level_percent": {"Co 3d": 73, "Ga 4p": 13, "Al 3p": 4, "Ga 4s": 1, "the rest": 8}, "states_at_the_fermi_level_per_eV_per_atom_of_its_element": {"Co 3d": 0.43, "Ga 4s": 0.01, "Ga 4p": 0.11, "Al 3p": 0.1}}, "structure": {"cell": {"a": 2.872, "c": 11.195}, "sites": [["Co", "2g", 0, 0, 0.1257], ["Co", "2g", 0, 0, 0.3747], ["Ga", "1c", 0.5, 0.5, 0], ["Ga", "2h", 0.5, 0.5, 0.2513], ["Al", "1d", 0.5, 0.5, 0.5]], "relaxed_in": "r²SCAN", "starting_structure": "a calculated one from the Alexandria database"}, "ground_state": {"method": "r²SCAN", "program": "our DFT code", "energy_above_hull_meV_per_atom": 0, "magnetic_order": "antiferromagnetic"}, "notes_on_the_results": {"notes": ["Within 1.5 eV of the Fermi level the density of states, per eV and atom and averaged over about 0.1 eV, is highest (2.36) at −1.35 eV. It stays above half of that from −1.83 to −0.68 eV. Within 1.5 eV of the Fermi level it is lowest (0.24) at +0.25 eV."]}, "run_times": {"this_property": ["Our DFT code, r²SCAN single point with density of states (8 atoms, 576 k-points, 3,174-point k-mesh for the density of states, spin-polarised): 52 s on 16 vCPUs (AMD EPYC)."]}}